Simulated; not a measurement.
{"formula": "CaZrO3", "space_group": "Pnma", "property": "point defect", "of": {"defect": "N on O's site", "site": ["O", "8d", 0.2002, 0.5573, 0.6975]}, "method": {"name": "r²SCAN supercell at one k-point, searched from several starting structures in PBEsol, relaxed in VASP, given its energies by single points in our DFT code, corrected for its size, and set against HSE06's band edges, with VASP's changes of energy in a larger supercell of 200 atoms", "program": "VASP 6.6.1 for the supercells' structures, with our DFT code for their energies, our DFT code for the band edges and the permittivity, and pydefect 0.10.1 for the correction", "known_error": "Twenty-four acceptors' levels were 0.26 eV from measured ones on average, and mostly too deep; formation energies were 0.5 eV off for Schottky and Frenkel pairs, nearly all in halides, and a like calculation of neutral oxygen vacancies was 0.8 eV off; those tests had no larger supercell, with which 21 acceptors' error fell from 0.22 to 0.16 eV. All those tests but the oxygen vacancies' had VASP's energies for the supercells, and not our DFT code's. The cells weren't relaxed again in our DFT code, which would usually change the energies only slightly. A capture's relaxation and emission peak are more sensitive to that."}, "notes": ["The remaining notes are on the crystal's structure and ground state.", "The gap in r²SCAN is typically 20 to 30% too narrow, by our tests."], "caution": "Some of these results are doubtful; see the notes after them.", "structure": {"cell": {"a": 5.771, "b": 8.013, "c": 5.579}, "sites": [["Ca", "4c", 0.0516, 0.25, 0.4862], ["Zr", "4a", 0, 0, 0], ["O", "4c", 0.4583, 0.25, 0.6078], ["O", "8d", 0.2002, 0.5573, 0.6975]], "relaxed_in": "r²SCAN", "starting_structure": "a measured one from the Crystallography Open Database"}, "values": {"host_band_gap_eV": 5.64, "stable_charges": null, "transition_levels": [{"charges": "+3/+2", "above_valence_band_eV": 1.58, "below_conduction_band_eV": 4.06}, {"charges": "+2/+1", "above_valence_band_eV": null, "below_conduction_band_eV": null}, {"charges": "+1/0", "above_valence_band_eV": null, "below_conduction_band_eV": null}, {"charges": "0/-1", "above_valence_band_eV": 2.18, "below_conduction_band_eV": 3.46}], "formation_energy_with_fermi_level_at_valence_band_top_eV": {"+3": -3.14, "+2": -1.56, "+1": null, "0": 2.38, "-1": 4.55}, "formation_energy_with_fermi_level_in_mid_gap_eV": 1.73, "growth_for_these_energies": {"favours_the_defect": "most", "chemical_potentials_from_elements_at_0_K_eV": {"N": -1.03, "O": -4.31}, "in_equilibrium_with": ["N₂ gas at 1000 K and 1 bar", "solid Ca₂ZrO₄ (structure by analogy)", "solid ZrN from our own calculations"]}, "unpaired_electrons": {"+3": 0, "+2": 1, "+1": 0, "0": 1, "-1": 0}, "capture_of_a_carrier": {"charge_before": 0, "captures": "electron", "zero_phonon_line_eV": 3.46, "relaxation_energy_eV": 1.23, "mean_phonon_energy_meV": 55, "huang_rhys_factor": null, "classical_barrier_to_nonradiative_capture_eV": null, "emission_peak_if_radiative_eV": 2.23, "emission_width_at_300_K_eV": 0.69}}, "ground_state": {"method": "r²SCAN", "program": "our DFT code", "energy_above_hull_meV_per_atom": 0, "magnetic_order": "none"}, "notes_on_the_results": {"notes": ["Charges from +3 to −1 were calculated, in a supercell of 80 atoms whose images lie 11.2 Å apart. There, at one mean-value k-point, away from Γ, VASP relaxed 73 defect structures with PBEsol, and then, with r²SCAN, the best at each charge that the defect held. A relaxation stops, often at its first step in the second functional, once it is predicted to gain under 4 meV more in the first or 8 meV in the second, and that gain is counted. One that runs out of steps may have up to 50 meV left. The size correction (after Kumagai and Oba) uses a static permittivity of 29 to 53 by axis. Each of two sites of O had its own search through the charges. The numbers here are for the site O2, on which the defect costs least in r²SCAN, to within 0.05 eV, at a charge of 0.", "Aligned by the mean electrostatic potential, HSE06's valence-band top lies 0.73 eV below r²SCAN's, and its conduction-band bottom 0.34 eV above r²SCAN's, whose gap is 4.57 eV with the supercell's settings. Unless it is said below, a deep level stays put while those edges move, so its depth changes by that edge's shift.", "The formation energies and levels are from single points in our DFT code with r²SCAN, at the same k-point, on the structures that VASP relaxed: the perfect cell's and the defect's at charges of +3, +2, +1, 0 and −1. The elements' energies are our DFT code's too, as the chemical potentials are. The structures, the spins, the orbitals that decide which states count, the changes in the larger supercell and the relaxation that follows a capture are VASP's. So are r²SCAN's own gap and band edges above. Any other structure's energy is VASP's, plus the two codes' difference at the nearest of those charges.", "With r²SCAN, VASP also relaxed the states that are stable or nearly so in a larger supercell, of 200 atoms whose images lie 14.9 Å apart, and corrected them likewise. That changed their energies by −0.02 eV at +3, +0.02 eV at +2, +0.02 eV at +1, +0.01 eV at 0 and −0.01 eV at −1. The results include those changes, while the structures, the relaxation that follows a capture and any other state's energy are the first cell's. Counting from the valence-band top, the first cell alone gave (+3/+2) at 1.54 eV; (+2/0) at 1.97 eV; (0/−1) at 2.19 eV. Not all of that is settled.", "At a charge of −1, it has 2 Zr at 2.03 Å and 1 Ca at 2.36 Å, where O had 2 Zr at 2.10 Å and 1 Ca at 2.35 Å. At a charge of 0, with one unpaired electron and 74% of the atoms' spin on one N, it has 2 Zr at 2.17 Å and 2 Ca at 2.44 to 2.60 Å, where O had 2 Zr at 2.10 Å and 2 Ca at 2.35 to 2.65 Å. At a charge of +2, with one unpaired electron and 63% of the atoms' spin on one N, it has 1 O at 1.39 Å and 2 Zr at 2.21 to 2.29 Å, where O had 2 Zr at 2.10 Å and 1 Ca at 2.35 Å (of which 1 Ca is now 3.00 Å away), and lies 0.7 Å off the site, and one O atom has moved 1.0 Å towards the defect's site. At a charge of +3, it has 2 O at 1.48 Å, 1 Zr at 2.10 Å and 1 Ca at 2.40 Å, where O had 2 Zr at 2.10 Å and 1 Ca at 2.35 Å (of which 1 Zr is now 3.89 Å away), and lies 1.6 Å off the site.", "At a charge of +1 it or the atoms near it can rearrange, but the best such structure that was found misses being stable by 0.20 eV where it comes nearest: it has 1 O at 1.55 Å, 1 Zr at 2.28 Å and 1 Ca at 2.34 Å, where O had 2 Zr at 2.10 Å and 1 Ca at 2.35 Å (of which 1 Zr is now 2.30 Å away), and lies 0.8 Å off the site, and one O atom has moved 0.8 Å towards the defect's site.", "At a charge of 0 the defect can capture an electron from the conduction-band bottom, which frees 3.46 eV. The atoms then move, by 2.3 amu^½ Å in mass-weighted distance, and give 1.23 eV to phonons, so the emission peaks at 2.23 eV. Of that relaxation, 0.39 eV is the correction for the cell's size, mostly for the ions' polarisation beyond it. The motion and its forces are only those within the cell. By the forces that set off that motion, the phonons' mean energy is 55 meV. That makes the band 0.61 eV wide at half its height in the cold, and 0.69 eV at 300 K. The classical barrier to capture and the Huang–Rhys factor are too sensitive to the small forces that were left on the initial structure to be given. Any error in HSE06's gap passes into these energies. Stiff modes rule the phonons' mean energy, so a Huang–Rhys factor made from it would be a lower bound. In our tests in GaN, this method's emission peaks were 0.15 to 0.9 eV too low.", "The levels on the other site are only for information, and are from r²SCAN's energies in the first supercell, counted from HSE06's valence-band top. On O1 it costs 0.07 eV more in mid-gap, and has (+3/+2) at 1.64 eV; (+2/0) at 1.96 eV; (0/−1) at 2.26 eV.", "The closed shell at a charge of +1 came out unstable beside a stable open one, from whose structure it wasn't started. So a lower form or spin of it may have been missed, and its energy and levels aren't settled.", "These numbers aren't settled, and are only for information. The charges that came out stable are +3, +2, 0 and −1. With the Fermi level at the valence-band top, the formation energy came out at 0.61 eV at a charge of +1. Counted from the valence-band top, the runs put the level (+2/0) at 1.97 eV.", "N₂ and O₂ are taken as no richer than at 1000 K and 1 bar, and all else is at 0 K. With the Fermi level less than 1.05 eV above the valence-band top, or less than 1.09 eV below the conduction-band bottom, its energy is below zero, so it would form until it had pushed the Fermi level back.", "No charge more positive than +3 was calculated, though it may reach one, so a level may be missing, and the formation energy too high. Only the nearest neighbours are listed, so longer bonds may be left out. An element's sites are numbered in the order in which the structure lists them. HSE06 often makes so wide a gap too narrow, by a few tenths of an eV or, in the widest, by over 2 eV, so levels may lie further from one edge or both than is given, and one just inside the true gap may be missed. The edges' error also passes into the formation energies of charged states, and of those with a shallow or localised carrier.", "The remaining notes are on the crystal's structure and ground state.", "Learned potentials relaxed some other structures of this formula and put them higher, and DFT didn't calculate them, so one may still be lower."]}, "run_times": {"this_property": ["Our DFT code, r²SCAN single point, 7 runs: from 9 s (20 atoms, 36 k-points) to 2.5 min (80 atoms, 1 k-point, spin-polarised) on 4 vCPUs (Intel Xeon), summing to 11 min.", "Our DFT code, HSE06 single point with band energies (20 atoms, 24 k-points, bands at 5 k-points): 79 s on 16 vCPUs (Intel Xeon).", "Our DFT code, r²SCAN single point with band energies (20 atoms, 90 k-points, bands at 4 k-points): 9 s on 4 vCPUs (AMD EPYC 9R45).", "Our DFT code, r²SCAN DFPT Γ-point phonons, permittivity and Born charges with their ground state (20 atoms, 36 k-points, further k-points of its own for the field's response): 32 s on 16 vCPUs (AMD EPYC).", "pydefect, finite-size charge corrections, 80 runs: 2 to 4 s each on 4 vCPUs, summing to 3.5 min.", "Its runs, timed or not, include those on the perfect crystal, and any on an element, but not those behind its hull of competing phases."]}}